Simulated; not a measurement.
{"formula": "KAgF4", "space_group": "I4/mcm", "property": "lattice thermal conductivity", "of": {"temperature_K": 300}, "method": {"name": "the phonons' Boltzmann equation with three-phonon, four-phonon and isotope scattering, and wave-like tunnelling between branches, on forces from r²SCAN", "program": "The DFT code, phono3py 4.13 and FourPhonon 1.3, with our own scripts for the force constants", "known_error": "In our tests near 300 K, some in PBEsol, crystals that were too anharmonic for this method or had imaginary modes came out at 0.3 to 4 times the measured value."}, "notes": ["Wavevectors q are in the reciprocal axes of the conventional cell.", "The remaining notes are on the crystal's structure and ground state.", "In our tests on oxides and fluorides of Cu or Ag that is beyond divalent, the gap in r²SCAN was typically 45 to 65% narrower than HSE06's, which may itself be too wide."], "caution": "Some of these results are doubtful; see the notes after them.", "structure": {"cell": {"a": 5.821, "c": 11.643}, "sites": [["K", "4a", 0, 0, 0.25], ["Ag", "4d", 0, 0.5, 0], ["F", "16l", 0.1679, 0.6679, 0.1146]], "relaxed_in": "r²SCAN", "starting_structure": "a measured one from the Crystallography Open Database"}, "values": {"conductivity_W_per_m_K": null}, "ground_state": {"method": "r²SCAN", "program": "dft", "energy_above_hull_meV_per_atom": 0, "magnetic_order": "none"}, "notes_on_the_results": {"notes": ["The conductivity isn't settled, since at 300 K the calculated widths of its phonons are on average 28.2% of their frequencies, counting none as over 100%, and we trust this perturbation theory only up to 8%. Without four-phonon scattering, whose calculated rates are unsure once they are so high, the mean width would be 9.4%. The fitted force constants give no imaginary phonon.", "The solution itself came to 0.80 W/(m K), as a mean over directions. That and the figures below may be far off, and count as no values. In our tests, crystals that were too anharmonic mostly came out at 0.4 to 0.9 times their measured conductivities, but CuI at 4 times. The force constants were fitted to the forces in 76 randomly displaced supercells, with Born charges found by perturbation theory with r²SCAN.", "By direction, the solution came to 0.68 W/(m K) in the plane of a and b, and 1.02 along c.", "The heat capacity is 2.18 MJ/(m³ K). In displacements as large as classical thermal motion's, the cubic forces are 21% of the harmonic ones. The strongest bonds set that figure, which says little of a loosely held atom. Over all the modes, most of which carry little heat, the phonons' widths are on average 28.2% of their frequencies, and would be 9.4% without four-phonon scattering. Four-phonon collisions make 45% of the scattering of those that carry the heat.", "Half of the heat is carried by phonons below 67 cm⁻¹, and nine tenths below 179, in a spectrum that reaches 628 and whose widest gap runs from 275 to 480. Half is carried by free paths of over 0.57 nm, in modes that hold 5.9% of the heat capacity. Half is carried by phonons that are faster than 1.5 km/s, and half by those that live longer than 0.38 ps. These medians follow whichever modes still carry the heat, so more scattering can raise them.", "By frequency, in steps of 25 cm⁻¹ from zero, the shares of the heat are 12, 22, 18, 7, 14, 11, 6, 2, 3 and 3%, with 3% above 250. By branch, counted from the lowest at each wavevector, the first 6 carry 6, 11, 9, 8, 13 and 4%, and the other 30 together 50%.", "These are the 8 modes with the largest shares of the heat on this mesh of 810 wavevectors, each with its number of equivalent wavevectors, its frequency, speed and lifetime, and their joint share: branch 2 at q = (1/9, 0, 0), ×4, 13 cm⁻¹, 2.0 km/s, 4.7 ps, 2.1%; branch 1 at q = (1/9, 1/9, 0), ×4, 15 cm⁻¹, 1.7 km/s, 7.2 ps, 1.9%; branch 2 at q = (1/9, 1/9, 1/5), ×8, 19 cm⁻¹, 1.7 km/s, 3.6 ps, 1.7%; branch 5 at q = (1/9, 0, 2/5), ×8, 49 cm⁻¹, 3.1 km/s, 1.1 ps, 1.5%; branch 1 at q = (1/9, 0, 0), ×4, 9 cm⁻¹, 1.6 km/s, 5.2 ps, 1.5%; branch 2 at q = (2/9, 1/9, 0), ×8, 25 cm⁻¹, 1.9 km/s, 2.5 ps, 1.3%; branch 5 at q = (2/9, 1/9, 0), ×8, 44 cm⁻¹, 2.7 km/s, 1.2 ps, 1.2%; branch 2 at q = (1/9, 1/9, 0), ×4, 15 cm⁻¹, 2.0 km/s, 3.0 ps, 1.2%. The modes nearest Γ also stand for the longer waves that the mesh misses, so their shares, and those of the lowest frequencies, depend on the mesh. The four-phonon rates are sampled at random, so the lifetime and share of a mode that is scattered mostly that way can be far off.", "It would be 55% higher without four-phonon scattering, the same with one isotope of each element, and the same by relaxation times, which treat every collision as resisting the flow. Tunnelling between modes gives 78% of it, or 0.62 W/(m K), which is left out of the shares of the heat above. In grains of 100 nm, whose walls scatter every phonon, it is 0.79 W/(m K), or 99% as much. That includes 0.62 W/(m K) of tunnelling, which was calculated again with the walls' scattering added to the modes' widths. Of the heat in those grains, tunnelling aside, half is carried below 70 cm⁻¹ and nine tenths below 179, and the lowest three branches carry 24%. With tunnelling, the conductivity within such a grain is 0.68 W/(m K) along a, 0.68 along b and 1.02 along c. Tunnelling isn't calculated again for the mean values without four-phonon scattering and with one isotope of each element, but is held at 0.62 W/(m K).", "By the fitted force constants, the lowest optical mode at Γ is 21 cm⁻¹, with 96% of its kinetic energy on F; and the lowest mode of the waves that double the cell, at q = (1/2, 1/2, 0), is 16 cm⁻¹, with 93% of its kinetic energy on F. Under 40 cm⁻¹ the fit can be off by tens of cm⁻¹, and can hide a weak instability. A mode can be low because its atoms are heavy, so these shares needn't show which atom is held most loosely.", "At 300 K its phonons are strongly damped. Heat then also shifts their frequencies, which is left out, and can change the value by a third or more.", "In its harmonic spectrum, by frozen waves, a mode at Γ or on the zone's boundary is too soft, beside the calculation's noise, to be sure of its frequency or that it's real."]}, "run_times": {"this_property": ["Drawing of randomly displaced supercells: 1 s on 4 vCPUs (AMD EPYC).", "r²SCAN single point, 36 runs: from 9 s (48 atoms, 2×2×2 k-mesh) to 16 s (60 atoms, 6 k-points) on 16 vCPUs (AMD EPYC), summing to 7.5 min.", "r²SCAN single point, 44 runs: from 7 s (36 atoms, 4 k-points) to 17 s (48 atoms, 6 k-points) on 4 vCPUs (AMD EPYC), summing to 10 min.", "r²SCAN DFPT permittivity and Born charges with their ground state (12 atoms, 75 k-points, further k-points of its own for the field's response): 9 s on 16 vCPUs (AMD EPYC).", "phono3py and FourPhonon, phonon Boltzmann transport with three-phonon scattering and randomly sampled four-phonon processes, after a fit of force constants to given forces (12 atoms, 810 three-phonon q-points): 3.7 min on 16 vCPUs (Intel Xeon).", "Together these used 3.7 vCPU-hours."]}}